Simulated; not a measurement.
{"formula": "DyFe2SiC", "space_group": "Cmcm", "property": "phonon-limited electrical resistivity", "method": {"name": "An attempt at harmonic phonons and their coupling to the electrons by linear response in r²SCAN, without spin–orbit coupling, and then at the Boltzmann equation, whose result our own script scales to the converged plasma energy", "program": "our DFT code", "known_error": "In our tests it gave 0.35 to 1.6 times the measured resistivities of 37 compounds, and typically 0.85 times, but no crystal in those tests has 4f moments."}, "notes": ["Our DFT code relaxed the crystal again in r²SCAN, where its volume is 4.6% smaller, its cell's proportions change by 10% and its atoms move by up to 0.11 Å. Linear response gave its harmonic phonons and their coupling to the electrons, on a mesh that stands for a supercell 12 Å wide. The electrons' smearing of 0.4 eV, with which the phonons were calculated, can hide a weak charge-density wave. For the sums over the Fermi surface, the phonons and their coupling were interpolated onto a much denser mesh.", "Spin fluctuations are left out, and if they are strong here they would add to the resistivity. The 4f moments of Dy, which would scatter the carriers too, are left out.", "The remaining notes are on the crystal's structure and ground state.", "Dy is calculated as trivalent, with its 4f electrons held in the core, so their moment and levels are left out. Its PAW file is pslibrary's, regenerated with an added f projector that was set by agreement with VASP.", "r²SCAN can give a metal moments that are too large, or that the real one lacks, and can choose the wrong order."], "caution": "Some of these results are doubtful; see the notes after them.", "structure": {"cell": {"a": 3.596, "b": 10.654, "c": 7.045}, "sites": [["Dy", "4c", 0, 0.4579, 0.25], ["Fe", "8f", 0, 0.1665, 0.0549], ["Si", "4c", 0, 0.7333, 0.25], ["C", "4a", 0, 0, 0]], "relaxed_in": "r²SCAN", "starting_structure": "a calculated one from the Materials Project"}, "values": {"resistivity_300K_microohm_cm": null}, "ground_state": {"method": "r²SCAN", "program": "our DFT code", "energy_above_hull_meV_per_atom": 0, "magnetic_order_without_4f_moments": "antiferromagnetic"}, "notes_on_the_results": {"notes": ["No value is given. The ground state has moments, which a run in PBEsol didn't keep, and this calculation is of the crystal without them.", "The run's numbers follow all the same. They may be far off.", "By the Boltzmann equation, phonons give a perfect crystal 33.3 μΩ cm at 300 K, as the inverse of its mean conductivity. It is 46.1 along a, 63.3 along b and 19.0 along c.", "Carriers, in r²SCAN: a plasma energy of 2.89 eV, 0.63 states per eV per atom at the Fermi level, and a root mean square speed of 0.26 × 10⁶ m/s. The plasma energy is a root mean square over directions. It is 2.47 along a, 2.00 along b and 3.87 along c.", "Scattering: λ = 0.25, and λ_tr = 0.27 with each collision counted by how much it turns the current. Half of λ_tr comes from phonons under 26.0 meV. The lifetime, by Drude's formula, is 17.6 fs.", "In μΩ cm, the resistivity is 1207 λ_tr over the square of the plasma energy in eV, times 0.87 for how fully 300 K excites the phonons, and times 0.99 for the rest: the current favours the states that scatter least, and the bands change within kT of the Fermi level. With only the temperature and the phonons' excitation changed, as in Ziman's formula, it rises by 0.413% per K at 300 K, and falls to 3.39 μΩ cm at 77 K, where that formula errs high. Half of the resistivity at 77 K comes from phonons under 19.6 meV.", "The mean free path, weighted by the current, is 5.05 nm. A square wire 8 nm wide along c, the best of three directions at right angles, would have 27.1 μΩ cm, if its walls scatter every electron diffusely. Wires in other directions may differ: in our two tests on cubic metals, they gave up to 7% more in NiAl, and about twice as much in ReO₃.", "By Drude's formula, the resistivity is scaled from the plasma energy on the Fermi surface's mesh to the converged one. The mean free path isn't scaled, and its change with the mesh isn't given. With an eighth of the points on the mesh for the Fermi surface, the resistivity comes out within 1%, and the wire's differs by under 1%. The full mesh's density of states is within 3% of the converged one. The phonons' own mesh wasn't refined. At q = (0, 0, 0.5), q = (0, 1, 0.5) and q = (0.5, 0.5, 0) in the reciprocal axes of the cell that is given, where a distortion would double the primitive cell, the phonons are merely interpolated, so an instability there could be missed."]}, "run_times": {"this_property": ["Our DFT code, r²SCAN single point, 2 runs (10 atoms): 8 s (80 k-points) and 34 s (750 k-points) on 4 vCPUs (Intel Xeon).", "Our DFT code, r²SCAN relaxation (10 atoms, 288 k-points, 7 steps): 13 s on 16 vCPUs (Intel Xeon).", "Our DFT code, r²SCAN DFPT electron–phonon coupling with its ground state, Boltzmann resistivity and Eliashberg equations (10 atoms, 324 k-points, 12-point q-mesh, 6,144-point fine k- and q-mesh): 77 min on 60 vCPUs (Intel Xeon).", "Together these used 77 vCPU-hours."]}}